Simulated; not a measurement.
{"formula": "Ru(SO4)2", "space_group": "C2/m", "property": "relaxed structure and formation energy", "method": {"name": "r²SCAN+rVV10", "program": "dft", "known_error": "On crystals of molecules or chains in our tests, it missed measured formation enthalpies by 0.07 eV per atom and volumes by 3% on average. Its competing phases and elements may have used any of our builds. Put on one zero, their energies agreed within 0.13 meV per atom in nine of ten, but about one magnetic run in fifty ended in another state."}, "notes": ["The hull is built from a list of measured and predicted phases of these elements, in the same method. Most of those were relaxed by a learned potential and then loosely by DFT, which in a few left the potential's cell as it was.", "In our tests the cohesive energies of 22 transition metals missed by 0.4 eV per atom on average, and a compound carries its elements' errors in proportion.", "A label such as O1 counts that element's sites, in the structure's order.", "The formation energy is relative to hcp Ru, orthorhombic S₈ and O₂ molecules.", "Our list of phases has no other structure of this formula, so none was compared.", "Its gap is called direct or indirect in the zone of the magnetic cell, which is twice as large as the crystal's primitive cell and folds its bands.", "Without a U, the gap in r²SCAN+rVV10 of a compound with moments on an open d shell can be several times too narrow.", "The calculation leaves out spin–orbit coupling, which is strong on Ru, and can change or remove the moments, and with them the order and any gap.", "r²SCAN+rVV10 can choose the wrong magnetic order, or give one to a crystal that really has none."], "values": {"formation_energy_eV_per_atom": -1.205, "energy_above_hull_meV_per_atom": 17, "cohesive_energy_eV_per_atom": 4.45, "band_gap_eV": 1.13, "gap_is_direct": false, "least_direct_gap_eV": 1.23, "density_g_per_cm3": 3.48, "volume_Å3_per_atom": 12.72, "magnetic_order": "antiferromagnetic", "kind_of_order_is_decided_in_this_method": true, "net_moment_μB_per_formula_unit": 0.0, "dimensions_of_bonding": 1, "is_polar": false, "nearest_neighbours_Å": {"S–O": 1.41, "Ru–O": 1.96}, "neighbours": {"Ru": "6 O (2 at 1.96 and 4 at 2.02 Å) [RuO₆ octahedron, angles 70 to 110°]", "S": "4 O (1 at 1.41, 1 at 1.51 and 2 at 1.53 Å)", "O1": "1 S at 1.51 Å and 1 Ru at 1.96 Å (S–O–Ru 141°)", "O2": "1 S at 1.41 Å", "O3": "1 S at 1.53 Å and 1 Ru at 2.02 Å (S–O–Ru 96°)"}, "lowest_mixture_of_other_formulas": [{"formula": "RuO(SO4)", "space_group": "C2/c", "share_of_atoms": 0.636, "formation_energy_eV_per_atom": -1.255, "structure_is_from": "our own calculations"}, {"formula": "SO3", "space_group": "P2_1/c", "share_of_atoms": 0.364, "formation_energy_eV_per_atom": -1.164, "structure_is_from": "the Materials Project"}], "energy_above_that_mixture_meV_per_atom": 17}, "structure": {"cell": {"a": 9.357, "b": 6.588, "c": 4.616, "beta": 100.52}, "sites": [["Ru", "2a", 0, 0, 0], ["S", "4i", 0.1994, 0, 0.6599], ["O", "4i", 0.1654, 0, 0.3277], ["O", "4i", 0.352, 0, 0.7527], ["O", "8j", 0.1182, 0.1757, 0.773]], "relaxed_in": "r²SCAN+rVV10", "before_relaxation": {"source": "a calculated one from the Alexandria database", "space_group": "C2/m", "cell": {"a": 9.553, "b": 7.757, "c": 4.646, "beta": 98.94}, "sites": [["Ru", "2a", 0, 0, 0], ["S", "4i", 0.1981, 0, 0.6491], ["O", "4i", 0.1663, 0, 0.3185], ["O", "4i", 0.3474, 0, 0.7377], ["O", "8j", 0.1175, 0.1511, 0.7672]]}}, "notes_on_the_results": {"notes": ["DFT reaches this structure both by itself and after a learned potential has taken the relaxation's first steps. No distortion of lower symmetry was looked for, except any that an order of spins or orbitals brings, so the crystal may be unstable against one.", "Through its 6 O, Ru shares edges with 2 S, and corners with 2 S. Through its 4 O, S shares an edge with 1 Ru, and a corner with 1 Ru.", "The strongest bonds, judged by their lengths, form chains, and the shortest contact between those is O–O at 3.03 Å."]}, "run_times": {"relaxation_and_ground_state": ["The learned potential PET-MAD, first guess at the structure, which DFT may not use (11 atoms): 13 s on 4 vCPUs (Intel Xeon).", "r²SCAN+rVV10 single point, 3 runs (11 atoms): from 5 s (147 k-points, light settings) to 14 s (60 k-points, spin-polarised) on 4 vCPUs, summing to 33 s.", "r²SCAN+rVV10 single point, 18 runs (spin-polarised): from 5 s (11 atoms, 144 k-points, light settings) to 10 s (22 atoms, 126 k-points, light settings) on 16 vCPUs (AMD EPYC), summing to 2.2 min.", "r²SCAN+rVV10 relaxation, 10 runs (spin-polarised): from 6 s (11 atoms, 64 k-points, 2 steps) to 19 s (22 atoms, 36 k-points, 14 steps) on 16 vCPUs (AMD EPYC), summing to 2.0 min.", "r²SCAN+rVV10 single point with band energies, 2 runs (22 atoms, 144 k-points, spin-polarised): 12 s (bands at 16 k-points) and 21 s (bands at 88 k-points) on 16 vCPUs (AMD EPYC).", "Together these used 79 vCPU-minutes."]}}